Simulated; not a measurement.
{"formula": "MnSb3(PO4)6", "space_group": "P1", "property": "relaxed structure and formation energy", "method": {"name": "r²SCAN+U (U = 1.7 eV on Mn)", "program": "dft", "known_error": "On oxides and halides with a U in our tests, it missed measured formation enthalpies by 0.03 eV per atom and volumes by 1% on average. Its competing phases and elements may have used any of our builds. Put on one zero, their energies agreed within 0.13 meV per atom in nine of ten, but about one magnetic run in fifty ended in another state."}, "notes": ["A learned potential took the relaxation's first steps, and DFT finished it. No distortion of lower symmetry was looked for, except any that an order of spins or orbitals brings, so the crystal may be unstable against one.", "The values with spin–orbit coupling rest on a further run, with no atom moved and the spins started along c. All the others leave it out.", "The hull is built from a list of measured and predicted phases of these elements, in the same method. Most of those were relaxed by a learned potential and then loosely by DFT, which in a few left the potential's cell as it was.", "The energies of the metals with a U, and of O₂, F₂ and Cl₂, each have a shift that is fitted to measured formation enthalpies.", "A label such as Sb1 counts that element's sites, in the structure's order.", "The formation energy is relative to Mn's fitted energy, rhombohedral Sb, black P (measured enthalpies usually start from red P or else from white P, which lies higher) and O₂'s fitted energy.", "In our tests on oxides, the gap in r²SCAN with a U missed measured ones by 0.5 eV on average, and was about as often too wide as too narrow.", "r²SCAN+U can choose the wrong magnetic order, or give one to a crystal that really has none.", "With a U, an order of the d orbitals can distort a crystal far more than it really does."], "caution": "Some of these results are doubtful; see the notes after them.", "values": {"formation_energy_eV_per_atom": -2.17, "energy_above_hull_meV_per_atom": 0, "band_gap_eV": 1.49, "gap_is_direct": true, "least_direct_gap_eV": 1.49, "density_g_per_cm3": 3.71, "volume_Å3_per_atom": 13.03, "magnetic_order": "ferromagnetic", "kind_of_order_is_decided_in_this_method": false, "net_moment_μB_per_formula_unit": 4.0, "formation_energy_with_spin_orbit_eV_per_atom": -2.167, "band_gap_with_spin_orbit_eV": 1.49, "dimensions_of_bonding": 3, "is_polar": true, "nearest_neighbours_Å": {"P–O": 1.48, "Mn–O": 1.93, "Sb–O": 1.93}, "neighbours": {"Mn": "6 O at 1.93 to 2.11 Å [MnO₆ octahedron]", "Sb1, Sb2 and Sb3": "6 O at 1.93 to 1.98 Å [SbO₆ octahedron, angles 84 to 100°]", "P1, P2, P3, P4, P5 and P6": "4 O at 1.48 to 1.56 Å", "O1, O3, O6, O7, O8, O9, O10, O11, O12, O13, O14, O15, O16, O17, O19, O22, O23 and O24": "1 P at 1.54 to 1.56 Å and 1 Sb at 1.93 to 1.98 Å (P–O–Sb 135 to 157°)", "O2, O4, O5, O18, O20 and O21": "1 P at 1.48 to 1.51 Å and 1 Mn at 1.93 to 2.11 Å (P–O–Mn 136 to 142°)"}, "lowest_mixture_of_other_formulas": [{"formula": "SbO(PO4)", "space_group": "C2/c", "share_of_atoms": 0.618, "formation_energy_eV_per_atom": -2.045, "structure_is_from": "the Materials Project"}, {"formula": "MnP3O9", "space_group": "Pccn", "share_of_atoms": 0.382, "formation_energy_eV_per_atom": -2.347, "structure_is_from": "the Materials Project"}], "energy_above_that_mixture_meV_per_atom": -10}, "structure": {"cell": {"a": 8.253, "b": 8.299, "c": 8.8, "alpha": 62.09, "beta": 89.97, "gamma": 60.62}, "sites": [["Mn", "1a", 0, 0, 0], ["Sb", "1a", 0.2098, 0.5802, 0.6294], ["Sb", "1a", 0.4932, 0.0098, 0.4859], ["Sb", "1a", 0.7017, 0.5938, 0.1119], ["P", "1a", 0.0991, 0.0843, 0.2974], ["P", "1a", 0.3153, 0.0802, 0.8133], ["P", "1a", 0.386, 0.5055, 0.3069], ["P", "1a", 0.5989, 0.514, 0.8068], ["P", "1a", 0.8166, 0.8005, 0.3028], ["P", "1a", 0.8922, 0.7933, 0.813], ["O", "1a", 0.0935, 0.672, 0.7904], ["O", "1a", 0.1304, 0.0386, 0.1496], ["O", "1a", 0.1377, 0.885, 0.4779], ["O", "1a", 0.1758, 0.0106, 0.8551], ["O", "1a", 0.195, 0.6576, 0.1671], ["O", "1a", 0.2357, 0.3023, 0.7931], ["O", "1a", 0.2398, 0.147, 0.3253], ["O", "1a", 0.3453, 0.111, 0.6306], ["O", "1a", 0.3734, 0.479, 0.4925], ["O", "1a", 0.4565, 0.448, 0.7944], ["O", "1a", 0.4884, 0.2739, 0.3373], ["O", "1a", 0.5164, 0.917, 0.9602], ["O", "1a", 0.5233, 0.7293, 0.6225], ["O", "1a", 0.5355, 0.5711, 0.2669], ["O", "1a", 0.559, 0.5715, 0.954], ["O", "1a", 0.6146, 0.9125, 0.329], ["O", "1a", 0.7393, 0.904, 0.637], ["O", "1a", 0.8039, 0.3441, 0.8451], ["O", "1a", 0.835, 0.6287, 0.2656], ["O", "1a", 0.836, 0.9745, 0.1563], ["O", "1a", 0.8671, 0.9613, 0.8509], ["O", "1a", 0.8787, 0.6087, 0.9656], ["O", "1a", 0.8901, 0.2734, 0.2588], ["O", "1a", 0.9721, 0.6595, 0.4864]], "relaxed_in": "r²SCAN+U (U = 1.7 eV on Mn)", "before_relaxation": {"source": "a calculated one from the Alexandria database", "space_group": "R3", "cell": {"a": 8.422, "c": 22.529}, "sites": [["Mn", "3a", 0, 0, 0], ["Sb", "3a", 0, 0, 0.209], ["Sb", "3a", 0, 0, 0.4955], ["Sb", "3a", 0, 0, 0.7035], ["P", "9b", 0.0021, 0.2864, 0.1009], ["P", "9b", 0.0472, 0.6682, 0.2699], ["O", "9b", 0.0341, 0.2036, 0.4434], ["O", "9b", 0.0796, 0.2181, 0.7551], ["O", "9b", 0.0818, 0.2233, 0.0526], ["O", "9b", 0.1399, 0.6739, 0.2095], ["O", "9b", 0.1443, 0.457, 0.8286], ["O", "9b", 0.1631, 0.6903, 0.9308], ["O", "9b", 0.1901, 0.7524, 0.616], ["O", "9b", 0.1981, 0.7539, 0.3196]]}}, "notes_on_the_results": {"notes": ["The crystal's relaxation began in space group R3 with 34 atoms in the primitive cell, and didn't keep that symmetry.", "Through its 6 O, Mn shares corners with 6 P. Through its 6 O, each Sb shares corners with 6 P. Through its 4 O, each P shares corners with 1 Mn and 3 Sb.", "No other structure of this formula was found to lie lower.", "The magnetic order is undecided, since the lowest states are too close to rank with confidence. The spins lie 8.3 Å or more apart and hardly couple, so they would be paramagnetic at all but the lowest temperatures.", "Occupations of the d shells' natural orbitals, out of 1 for each spin, with U = 1.7 eV on Mn: Mn, majority 0.99 × 4, 0.38 and minority 0.21, 0.14, 0.07, 0.06, 0.05.", "The electrons with a U may settle in several states, and this is the lowest that a search found in this cell. The orbitals with a U have less symmetry than the starting structure, and the atoms were free to follow.", "The band gap is direct, at the zone-boundary point k = (0.5, 0, −0.5). Both edges of the gap belong to the majority spin. The valence bands are as high at Γ, to within 0.01 eV. Here k is in the reciprocal axes of the conventional cell."]}, "run_times": {"relaxation_and_ground_state": ["The learned potential PET-OMat, first guess at the structure, which DFT may not use (34 atoms): 11 s on 4 vCPUs (AMD EPYC).", "r²SCAN+U single point (34 atoms, 25 k-points, spin-polarised): 33 s on 16 vCPUs (AMD EPYC).", "r²SCAN+U search for the lowest filling of the orbitals, 3 runs (34 atoms, spin-polarised, light settings): from 42 s (8 k-points) to 8.0 min (9 k-points) on 4 vCPUs (AMD EPYC), summing to 9.4 min.", "r²SCAN+U single point, 21 runs (spin-polarised): from 17 s (34 atoms, 3×3×3 k-mesh, light settings) to 2.3 min (68 atoms, 54 k-points) on 16 vCPUs (AMD EPYC), summing to 11 min.", "r²SCAN+U relaxation, 4 runs (34 atoms, spin-polarised): from 75 s (50 k-points, 6 steps) to 3.8 min (48 k-points, 14 steps) on 16 vCPUs (AMD EPYC), summing to 9.4 min.", "r²SCAN+U single point with band energies, 4 runs (34 atoms, spin-polarised): from 31 s (3×3×3 k-mesh, bands at 14 k-points) to 3.0 min (108 k-points, bands at 119 k-points) on 16 vCPUs (AMD EPYC), summing to 7.3 min.", "r²SCAN+U+SOC single point with band energies (34 atoms, 3×3×3 k-mesh, bands at 14 k-points): 7.6 min on 16 vCPUs (AMD EPYC).", "Together these used 10 vCPU-hours."]}}